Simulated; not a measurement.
{"formula": "GdCu3Fe4O12", "space_group": "Im-3", "property": "Raman spectrum", "method": {"name": "harmonic modes at Γ, from force constants by displacements in r²SCAN+U", "program": "The DFT code, with our own scripts for the modes and their symmetries", "known_error": "In our tests on 11 magnets with a gap, ten of them with a U, half of 62 measured Raman lines were met within 1.2%, and nine in ten within 3.8%."}, "notes": ["Only a few kinds of bond are examined in naming a mode's motion, so it may also stretch others.", "The magnetic order has less symmetry than the atoms, and the modes are averaged over its domains, so any splitting that it causes is left out.", "Scattering by magnons is left out.", "The remaining notes are on the crystal's structure and ground state.", "The measured crystal that matches it was made under high pressure, and may be only metastable at normal pressure.", "r²SCAN binds monovalent Cu in oxides too weakly against divalent Cu and the metal, by about 0.1 eV for each Cu atom in our test against measurement. So it makes Cu₂O unstable against CuO and Cu, though the real one is stable.", "In our tests on oxides, the gap in r²SCAN with a U missed measured ones by 0.5 eV on average, and was about as often too wide as too narrow.", "r²SCAN+U can choose the wrong magnetic order, or give one to a crystal that really has none."], "values": {"lines_allowed_by_symmetry": 8, "strongest_line_cm-1": null, "strongest_line_percent_of_area": null, "strongest_line_efficiency_1e-9_per_cm_per_sr": null, "total_efficiency_1e-9_per_cm_per_sr": null, "lines": [{"frequency_cm-1": 235, "symmetry": "Tg", "kinetic_energy_and_motion": "O 100%"}, {"frequency_cm-1": 346, "symmetry": "Eg", "kinetic_energy_and_motion": "O 100%"}, {"frequency_cm-1": 435, "symmetry": "Tg", "kinetic_energy_and_motion": "O 100%"}, {"frequency_cm-1": 460, "symmetry": "Ag", "kinetic_energy_and_motion": "O 100%"}, {"frequency_cm-1": 481, "symmetry": "Tg", "kinetic_energy_and_motion": "O 100%; stretches Cu–O"}, {"frequency_cm-1": 565, "symmetry": "Ag", "kinetic_energy_and_motion": "O 100%; stretches Cu–O"}, {"frequency_cm-1": 590, "symmetry": "Tg", "kinetic_energy_and_motion": "O 100%"}, {"frequency_cm-1": 599, "symmetry": "Eg", "kinetic_energy_and_motion": "O 100%; stretches Cu–O"}], "optical_modes_by_where_symmetry_allows_them": {"Raman": "2Ag + 2Eg + 4Tg", "infrared": "11Tu", "neither Raman nor infrared": "2Au + 2Eu"}}, "structure": {"cell": {"a": 7.379}, "sites": [["Gd", "2a", 0, 0, 0], ["Cu", "6b", 0, 0.5, 0.5], ["Fe", "8c", 0.25, 0.25, 0.25], ["O", "24g", 0, 0.1654, 0.3096]], "relaxed_in": "r²SCAN+U (U = 2.5 eV on Fe)", "starting_structure": "a measured one from the Crystallography Open Database"}, "ground_state": {"method": "r²SCAN+U", "program": "dft", "energy_above_hull_meV_per_atom": 13, "magnetic_order": "antiferromagnetic"}, "notes_on_the_results": {"notes": ["The lines' areas aren't calculated. The DFT code gives a magnet's only in a GGA, and in PBEsol without a U this one has no gap, or almost none.", "A separate calculation of its harmonic spectrum, by frozen waves, found no imaginary mode at its own wavevectors."]}, "run_times": {"this_property": ["r²SCAN+U finite-difference Γ-point phonons with their ground state (40 atoms, 54 k-points, spin-polarised): 7.2 min on 16 vCPUs (AMD EPYC).", "PBEsol single point (40 atoms, 3×3×3 k-mesh, spin-polarised): 21 s on 4 vCPUs (Intel Xeon).", "Together these used 2.0 vCPU-hours."]}}